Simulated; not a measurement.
{"formula": "BaSb2F12", "space_group": "P-1", "property": "point defect", "of": {"defect": "interstitial H"}, "method": {"name": "DD-RSH-CAM supercell at one k-point, with the atoms held where r²SCAN+rVV10 left them after a search in PBEsol, and corrected for its size", "program": "Our DFT code for the hybrid's energies, with VASP 6.6.1 for the search and the defect's orbitals, our DFT code for the band gap and the permittivities, and pydefect 0.10.1 for the correction", "known_error": "Hydrogen's levels were 0.13 eV from measured ones on average in eight semiconductors, though in wide gaps it came out deep where a shallow state is also seen. Those checks against measurement, and any on this hybrid's levels in the notes, took its energies from VASP, and weren't repeated with our DFT code's, which are used here."}, "notes": ["Charges from +1 to −1 were calculated, in a supercell of 60 atoms whose images lie 9.8 Å apart. There, at one mean-value k-point, away from Γ, VASP relaxed eleven defect structures with PBEsol, and then, with r²SCAN+rVV10, the best at each charge that the defect held. A relaxation stops, often at its first step in the second functional, once it is predicted to gain under 4 meV more in the first or 8 meV in the second, and that gain is counted. One that runs out of steps may have up to 50 meV left. The size correction (after Kumagai and Oba) uses a static permittivity of 5.1 to 6.2 by axis.", "Only its likeliest places were calculated, so a lower one may have been missed. Only the nearest neighbours are listed, so longer bonds may be left out.", "In our tests on seven alkali halides, DD-RSH-CAM's gap was within 0.45 eV of the measured one in five, and 0.8 and 1.3 eV too wide in the two fluorides. So this gap may be too wide, and levels may lie nearer one edge or both than is given.", "The remaining notes are on the crystal's structure and ground state.", "The gap of a halide in r²SCAN+rVV10 is typically 25 to 35% too narrow, by our tests."], "caution": "Some of these results are doubtful; see the notes after them.", "structure": {"cell": {"a": 4.916, "b": 4.924, "c": 8.864, "alpha": 101.96, "beta": 91.98, "gamma": 96.94}, "sites": [["Ba", "1a", 0, 0, 0], ["Sb", "2i", 0.4023, 0.3105, 0.7181], ["F", "2i", 0.1253, 0.4637, 0.8501], ["F", "2i", 0.1724, 0.9657, 0.7027], ["F", "2i", 0.2405, 0.4017, 0.547], ["F", "2i", 0.3116, 0.8524, 0.3812], ["F", "2i", 0.3781, 0.336, 0.2176], ["F", "2i", 0.4593, 0.7797, 0.092]], "relaxed_in": "r²SCAN+rVV10", "starting_structure": "a calculated one from the Materials Project"}, "values": {"host_band_gap_eV": 11.69, "stable_charges": [1, -1], "transition_levels": [{"charges": "+1/-1", "above_valence_band_eV": 8.38, "below_conduction_band_eV": 3.31}]}, "ground_state": {"method": "r²SCAN+rVV10", "program": "our DFT code", "energy_above_hull_meV_per_atom": 0, "magnetic_order": "none"}, "notes_on_the_results": {"notes": ["VASP then ran DD-RSH-CAM on three of the defect's structures and on the perfect cell, with the atoms held. Those are the states that were stable in r²SCAN or might become so, and the hybrid hasn't tested any other charge. The valence-band top is the perfect cell's highest level, moved by r²SCAN's step from its k-point to the true top, and the gap of 11.7 eV is DD-RSH-CAM's by our DFT code. These values leave out spin–orbit coupling, which hardly changes the ground state's gap. DD-RSH-CAM's share of exact exchange falls from 100% at short range to 45% at long range, which is the inverse of the crystal's electronic permittivity, and is half way between at 0.3 Å. Our DFT code then ran each of VASP's DD-RSH-CAM supercells again, with its own PAW files, starting from VASP's spins, and sought no other spin. The hybrid's energies and forces, the potentials for its size corrections and the perfect cell's levels are all our DFT code's. VASP's runs give only the shapes and heights of the defect's orbitals, which decide whether a state counts, and the atoms' shares of the spin.", "As the Fermi level rises through the gap, the defect's charge goes from +1 to −1. (+1/−1) lies 8.38 eV above the valence-band top and 3.31 eV below the conduction-band bottom. It takes more than one electron at once (negative U), and there the charge 0 lies 0.23 eV higher.", "Counting from the valence-band top, the study from r²SCAN+rVV10's energies, in HSE06's gap of 7.4 eV, has (+1/0) at 5.28 eV; (0/−1) at 5.39 eV. That puts (+1/0) 2.11 eV and (0/−1) 2.00 eV below HSE06's conduction-band bottom.", "At a charge of +1, it has 2 F at 1.16 to 1.18 Å. At a charge of −1, it has 1 F at 0.94 Å, and 2 F atoms have moved 0.8 to 0.9 Å off their sites.", "At a charge of −1, DD-RSH-CAM leaves a force of 1.8 eV/Å, net of any in the perfect cell, on an atom, so that state might gain up to some tenths of an eV by relaxing.", "The remaining notes are on the crystal's structure and ground state.", "The crystal's relaxation began in space group P1 with 15 atoms in the primitive cell, and ended within 0.03 Å of the higher symmetry of space group P-1."]}, "run_times": {"this_property": ["Our DFT code, r²SCAN DFPT permittivity and Born charges with their ground state (15 atoms, 48 k-points, further k-points of its own for the field's response): 10 s on 16 vCPUs (AMD EPYC).", "Our DFT code, RPA@r²SCAN dielectric matrix at one q-point with its ground state (15 atoms, 4 k-points, 867 empty bands, 150 eV screening cutoff): 18 s on 16 vCPUs (AMD EPYC).", "Our DFT code, DD-RSH-CAM single point (15 atoms, 24 k-points): 57 s on 16 vCPUs (AMD EPYC).", "Our DFT code, DD-RSH-CAM's screened stand-in single point with band energies (15 atoms, 24 k-points, bands at 3 k-points): 84 s on 16 vCPUs (AMD EPYC).", "Our DFT code, r²SCAN single point (15 atoms, 48 k-points): 14 s on 4 vCPUs (AMD EPYC).", "Our DFT code, r²SCAN single point (15 atoms, 192 k-points): 14 s on 16 vCPUs (AMD EPYC).", "Our DFT code, r²SCAN single point with band energies, 2 runs (15 atoms): 9 s (96 k-points, bands at 4 k-points) and 17 s (48 k-points, bands at 184 k-points) on 16 vCPUs (AMD EPYC).", "Our DFT code, r²SCAN single point with band energies (15 atoms, 48 k-points, bands at 37 k-points): 22 s on 4 vCPUs (AMD EPYC).", "Our DFT code, HSE06 single point with band energies (15 atoms, 24 k-points, bands at 3 k-points): 69 s on 16 vCPUs (AMD EPYC).", "Our DFT code, r²SCAN DFPT Γ-point phonons, permittivity and Born charges with their ground state (15 atoms, 48 k-points, further k-points of its own for the field's response): 32 s on 16 vCPUs (AMD EPYC).", "pydefect, finite-size charge corrections, 15 runs: 2 to 3 s each on 4 vCPUs, summing to 35 s.", "Our DFT code, DD-RSH-CAM single point of a supercell, 4 runs (1 k-point): from 5.4 min (61 atoms) to 14 min (61 atoms, spin-polarised) on 4 vCPUs (Intel Xeon), summing to 30 min.", "Its runs, timed or not, include those on the perfect crystal, and the semilocal search for the defect's structures."]}}